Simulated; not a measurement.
{"formula": "Na5Fe3F14", "space_group": "P2_1/c", "property": "electronic permittivity and Born charges", "method": {"name": "HSE06 perturbation theory, with the ions held, on the structure from r²SCAN+U (U = 2.5 eV on Fe), in its magnetic order", "program": "dft", "known_error": "In our tests of HSE06 on 15 magnetic insulators, beside four in which it gave no value or didn't finish, the electronic permittivity was typically 6% from the measured one, and no crystal's mean error was much over 10%, except in two compounds of Eu, whose values were 20 and 51% too high."}, "notes": ["The indices and the reflectance, at normal incidence, hold well below the gap and above the vibrations, and the polarisability is by Clausius and Mossotti's relation. A single permittivity is a mean over directions, and the single index and the reflectance follow from the mean electronic permittivity. The principal indices are listed lowest first, and the birefringence is their spread.", "Tensors have x along a and y in the plane of a and b, and a Born tensor is that of the atom at its site's listed position, with a row for each direction of the field. An element's sites are numbered in the structure's order.", "The remaining notes are on the crystal's structure and ground state.", "In our tests on five chlorides and bromides, the gap in r²SCAN with a U was up to 1.5 eV too narrow. We have tested no fluoride, whose gap may be several eV too narrow.", "r²SCAN+U can choose the wrong magnetic order, or give one to a crystal that really has none."], "caution": "Some of these results are doubtful; see the notes after them.", "values": {"electronic_permittivity": 2.12, "refractive_index": 1.45, "principal_refractive_indices": [1.448, 1.456, 1.459], "birefringence": 0.01, "reflectance_below_the_gap": 0.034, "electronic_polarisability_Å3_per_formula_unit": 18.0, "electronic_permittivity_tensor": [[2.13, 0, 0], [0, 2.12, 0], [0, 0, 2.1]], "born_charges_e": [{"site": "Na1", "mean": 1.16, "tensor": [[1.27, -0.03, -0.03], [0.04, 1.26, 0.05], [-0.01, 0.03, 0.95]]}, {"site": "Na2", "mean": 1.12, "tensor": [[1.07, -0.1, 0.08], [-0.08, 1.08, 0.08], [0.02, 0.05, 1.21]]}, {"site": "Na3", "mean": 1.11, "tensor": [[1.08, 0.12, -0.09], [0.09, 1.02, 0.08], [-0.05, -0.01, 1.23]]}, {"site": "Fe1", "mean": 3.22, "tensor": [[3.15, 0.07, -0.02], [-0.18, 3.46, 0.18], [0, -0.05, 3.04]]}, {"site": "Fe2", "mean": 3.24, "tensor": [[3.5, -0.26, 0], [0.05, 3.12, -0.03], [0, 0.03, 3.08]]}, {"site": "Fe3", "mean": 3.35, "tensor": [[3.46, 0.3, 0.09], [-0.15, 3.49, 0.1], [0.07, -0.08, 3.1]]}, {"site": "F1", "mean": -1.07, "tensor": [[-0.88, 0.06, 0.08], [0.05, -1.02, -0.39], [0.06, -0.38, -1.31]]}, {"site": "F2", "mean": -1.08, "tensor": [[-0.89, -0.1, -0.07], [-0.09, -1.28, -0.36], [-0.06, -0.4, -1.06]]}, {"site": "F3", "mean": -1.07, "tensor": [[-1.24, 0, -0.38], [0.02, -0.86, 0.01], [-0.41, -0.01, -1.11]]}, {"site": "F4", "mean": -1.18, "tensor": [[-2.2, -0.02, -0.02], [0, -0.71, 0.01], [0, 0.01, -0.62]]}, {"site": "F5", "mean": -1.09, "tensor": [[-0.85, 0, -0.09], [0.02, -0.88, 0.24], [-0.07, 0.19, -1.53]]}, {"site": "F6", "mean": -1.07, "tensor": [[-1.09, 0.12, 0.38], [0.14, -0.93, -0.14], [0.4, -0.11, -1.19]]}, {"site": "F7", "mean": -1.17, "tensor": [[-0.71, -0.02, 0.09], [0.02, -2.09, 0.03], [0.07, 0.03, -0.71]]}]}, "structure": {"cell": {"a": 7.385, "b": 7.293, "c": 12.623, "beta": 124.91}, "sites": [["Na", "2a", 0, 0, 0], ["Na", "4e", 0.0086, 0.2403, 0.735], ["Na", "4e", 0.4942, 0.6913, 0.2517], ["Fe", "2b", 0.5, 0, 0], ["Fe", "2c", 0, 0, 0.5], ["Fe", "2d", 0.5, 0, 0.5], ["F", "4e", 0.1145, 0.6557, 0.1479], ["F", "4e", 0.1455, 0.2138, 0.6063], ["F", "4e", 0.1811, 0.005, 0.8832], ["F", "4e", 0.2525, 0.5789, 0.0007], ["F", "4e", 0.3052, 0.0601, 0.3224], ["F", "4e", 0.4556, 0.5688, 0.6308], ["F", "4e", 0.4927, 0.2524, 0.0551]], "relaxed_in": "r²SCAN+U (U = 2.5 eV on Fe)", "starting_structure": "a measured one from the Crystallography Open Database"}, "ground_state": {"method": "r²SCAN+U", "program": "dft", "energy_above_hull_meV_per_atom": 9, "magnetic_order": "ferrimagnetic", "kind_of_order_is_decided_in_this_method": false}, "notes_on_the_results": {"notes": ["The structure's stability wasn't tested in HSE06. In r²SCAN+U a vibration at Γ is imaginary, at 47i cm⁻¹.", "The remaining notes are on the crystal's structure and ground state.", "The magnetic order is undecided, since the lowest states are too close to rank with confidence."]}, "run_times": {"this_property": ["HSE06 single point (44 atoms, 4 k-points, spin-polarised): 46 s on 16 vCPUs (Intel Xeon).", "HSE06 DFPT permittivity and Born charges with their ground state (44 atoms, 4 k-points, further k-points of its own for the field's response, spin-polarised): 7.9 min on 32 vCPUs (Intel Xeon).", "Together these used 4.4 vCPU-hours."]}}